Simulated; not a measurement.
{"formula": "Zn4B6O13", "space_group": "I-43m", "property": "Seebeck coefficient against doping and temperature", "of": {"carriers": "electrons"}, "method": {"name": "Boltzmann equation at a constant relaxation time, on r²SCAN's bands with spin–orbit coupling", "program": "The DFT code and BoltzTraP2 26.3.1"}, "notes": ["BoltzTraP2 interpolated the bands from 58 k-points that symmetry leaves distinct, and misses further points near the edges by about 1 meV.", "Each mass is that of one parabolic band with as many electrons and the same conductivity or Seebeck coefficient.", "While one sign of carrier conducts, the coefficient depends on how the relaxation time changes with energy, and not on its length. The second set of values has scattering in proportion to the density of states, which in doped crystals missed measurements by more, nearly always falling short, and sometimes had the wrong sign.", "The highest power factor is sought among the dopings of 10¹⁷ to 10²¹ per cm³ that give the coefficient the carriers' own sign, and leave the Fermi level within 0.5 eV of the gap.", "Doping only moves the Fermi level in the static crystal's bands, which is crude at 10²¹ per cm³. Phonon drag and polarons are left out, and whether the crystal can be so doped or so heated isn't calculated.", "The remaining notes are on the crystal's structure and ground state.", "The gap in r²SCAN is typically 20 to 30% too narrow, by our tests."], "caution": "Some of these results are doubtful; see the notes after them.", "structure": {"cell": {"a": 7.462}, "sites": [["Zn", "8c", 0.1527, 0.1527, 0.1527], ["B", "12d", 0.25, 0.5, 0], ["O", "2a", 0, 0, 0], ["O", "24g", 0.14, 0.14, 0.4151]], "relaxed_in": "r²SCAN", "starting_structure": "a measured one from the Crystallography Open Database"}, "values": {"net_doping_per_cm3": [1e+18, 1e+19, 1e+20, 1e+21], "seebeck_coefficient_microvolt_per_K": {"300 K": [-434, -241, -86, -20], "600 K": [-526, -330, -150, -39], "900 K": [-581, -384, -196, -57]}, "seebeck_coefficient_with_scattering_by_density_of_states_microvolt_per_K": {"300 K": [-381, -192, -52, 6], "600 K": [-470, -275, -100, 10], "900 K": [-521, -324, -138, 5]}, "conductivity_over_relaxation_time_1e18_per_ohm_m_s": {"300 K": [0.043, 0.42, 3.9, 25], "600 K": [0.039, 0.39, 3.7, 23], "900 K": [0.036, 0.36, 3.4, 21]}, "fermi_level_above_the_conduction_band_bottom_eV": {"300 K": [-0.06, 0.0, 0.11, 0.44], "600 K": [-0.19, -0.06, 0.09, 0.42], "900 K": [-0.33, -0.15, 0.05, 0.4]}, "conductivity_mass_in_electron_masses": {"300 K": [0.66, 0.67, 0.72, 1.1], "600 K": [0.72, 0.72, 0.77, 1.2], "900 K": [0.79, 0.79, 0.84, 1.3]}, "seebeck_mass_in_electron_masses": {"300 K": [0.63, 0.63, 0.65, 0.66], "600 K": [0.64, 0.65, 0.66, 0.65], "900 K": [0.66, 0.66, 0.67, 0.65]}, "highest_power_factor_over_relaxation_time_1e10_W_per_m_K2_s": {"300 K": 3.2, "600 K": 8.3, "900 K": 14}, "doping_at_that_power_factor_per_cm3": {"300 K": 4e+19, "600 K": 1e+20, "900 K": 2e+20}, "seebeck_coefficient_at_that_power_factor_microvolt_per_K": {"300 K": -136, "600 K": -142, "900 K": -152}, "gap_of_these_bands_eV": 4.1}, "ground_state": {"method": "r²SCAN", "program": "dft", "energy_above_hull_meV_per_atom": 0, "magnetic_order": "none"}, "notes_on_the_results": {"notes": ["The bands have a gap of 4.10 eV, against a gap of 4.10 eV without spin–orbit coupling.", "Within 0.3 eV of their bottom, the conduction bands have minima at Γ (one valley)."], "on_the_method": {"known_error": "In our only tests with gaps over 1 eV in r²SCAN, on three oxides and TiCoSb, whose gaps reach 2.2 eV, it fell short of all 14 measured coefficients, typically by a third."}}, "run_times": {"this_property": ["r²SCAN+SOC single point with band energies, 3 runs (23 atoms, 4×4×4 k-mesh): from 10 s (bands at 2 k-points) to 45 s (bands at 76 k-points) on 16 vCPUs (AMD EPYC), summing to 69 s.", "BoltzTraP2, band interpolation and Boltzmann transport (23 atoms, 26 bands, 58 irreducible k-points): 9 s on 4 vCPUs (AMD EPYC).", "BoltzTraP2, band interpolation and search for valleys (23 atoms, 26 bands, 58 irreducible k-points): 3 s on 4 vCPUs (AMD EPYC).", "Together these used 19 vCPU-minutes."]}}